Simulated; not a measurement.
{"formula": "YPtSi", "space_group": "Pnma", "property": "relaxed structure and formation energy", "method": {"name": "r²SCAN", "program": "dft", "known_error": "On alloys and other crystals with few anions or none in our tests, it missed measured formation enthalpies by 0.05 eV per atom and volumes by 1.5% on average."}, "notes": ["A learned potential took the relaxation's first steps, and DFT finished it. No distortion of lower symmetry was looked for, except any that an order of spins or orbitals brings, so the crystal may be unstable against one.", "The values with spin–orbit coupling rest on a further run, with no atom moved. All the others leave it out.", "The hull is built from a list of measured and predicted phases of these elements, in the same method. Most of those were relaxed by a learned potential and then loosely by DFT, which in a few left the potential's cell as it was.", "In our tests the cohesive energies of 22 transition metals missed by 0.4 eV per atom on average, and a compound carries its elements' errors in proportion.", "The states at the Fermi level are averaged over about 0.1 eV.", "The formation energy is relative to hcp Y (ferromagnetic in r²SCAN, unlike the real metal; the moments lower it by about 40 meV per atom), fcc Pt and diamond Si.", "A real form can lie above another if it is made at high pressure or temperature. DFT can also misrank two forms, as r²SCAN puts rutile above anatase, and hcp Co above bcc."], "values": {"formation_energy_eV_per_atom": -1.284, "energy_above_hull_meV_per_atom": 8, "cohesive_energy_eV_per_atom": 6.11, "band_gap_eV": 0.0, "states_at_fermi_level_per_eV_per_atom": 0.41, "unenhanced_sommerfeld_coefficient_mJ_per_K2_per_mol_of_atoms": 0.95, "density_g_per_cm3": 9.27, "volume_Å3_per_atom": 18.62, "magnetic_order": "none", "formation_energy_with_spin_orbit_eV_per_atom": -1.278, "band_gap_with_spin_orbit_eV": 0.0, "states_at_fermi_level_with_spin_orbit_per_eV_per_atom": 0.4, "dimensions_of_bonding": 3, "is_polar": false, "nearest_neighbours_Å": {"Pt–Si": 2.5, "Y–Si": 2.97}, "neighbours": {"Y": "6 Si at 2.97 to 3.16 Å, 6 Pt at 2.98 to 3.18 Å and 4 Y (2 at 3.58 and 2 at 3.69 Å)", "Pt": "4 Si (2 at 2.50, 1 at 2.57 and 1 at 2.71 Å) and 6 Y at 2.98 to 3.18 Å", "Si": "4 Pt (2 at 2.50, 1 at 2.57 and 1 at 2.71 Å) and 6 Y at 2.97 to 3.16 Å"}, "shortest_distances_of_other_pairs_Å": {"Si–Si": 3.63, "Pt–Pt": 3.74}, "lowest_mixture_of_other_formulas": [{"formula": "Y3Pt2Si3", "space_group": "Cmcm", "share_of_atoms": 0.533, "formation_energy_eV_per_atom": -1.193, "structure_is_by_analogy": true}, {"formula": "Y2Pt3Si2", "space_group": "Pbam", "share_of_atoms": 0.467, "formation_energy_eV_per_atom": -1.297, "structure_is_by_analogy": true}], "energy_above_that_mixture_meV_per_atom": -43}, "structure": {"cell": {"a": 7.013, "b": 4.278, "c": 7.45}, "sites": [["Y", "4c", 0.0032, 0.25, 0.2018], ["Pt", "4c", 0.3006, 0.25, 0.916], ["Si", "4c", 0.187, 0.25, 0.5881]], "relaxed_in": "r²SCAN", "before_relaxation": {"source": "a calculated one from the Materials Project", "space_group": "Pnma", "cell": {"a": 7.009, "b": 4.282, "c": 7.442}, "sites": [["Y", "4c", 0.0027, 0.25, 0.2013], ["Pt", "4c", 0.3009, 0.25, 0.9154], ["Si", "4c", 0.1868, 0.25, 0.587]]}}, "notes_on_the_results": {"notes": ["The crystal lies 8 meV per atom above another structure of this formula, one built by analogy with a form of YPdSi, in space group Pmmn. That structure has a formation energy of −1.292 eV per atom and 18.6 Å³ per atom, and is listed with 24 atoms in its primitive cell. On its own mesh of k-points, that structure's gap is zero in r²SCAN.", "The relaxed crystal is itself among the listed phases, one from the Materials Project, and the Materials Project or the COD lists a sample in its space group.", "No lower state came from starting with parallel spins."]}, "run_times": {"relaxation_and_ground_state": ["r²SCAN single point, 4 runs (12 atoms): from 5 s (144 k-points, light settings) to 26 s (144 k-points, spin-polarised, light settings) on 4 vCPUs (AMD EPYC), summing to 61 s.", "r²SCAN single point (12 atoms, 400 k-points): 14 s on 16 vCPUs (AMD EPYC).", "r²SCAN relaxation (12 atoms, 168 k-points, 7 steps): 53 s on 16 vCPUs (AMD EPYC).", "r²SCAN single point with band energies (12 atoms, 192 k-points, bands at 198 k-points): 25 s on 16 vCPUs (AMD EPYC).", "r²SCAN single point with density of states (12 atoms, 108 k-points, 864-point k-mesh for the density of states): 17 s on 16 vCPUs (Intel Xeon).", "r²SCAN+SOC single point with density of states (12 atoms, 108 k-points, 864-point k-mesh for the density of states): 88 s on 16 vCPUs (AMD EPYC).", "Together these used 57 vCPU-minutes."]}}